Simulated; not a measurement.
{"formula": "BaCoN3", "space_group": "C2/m", "property": "surface energy and band edges", "of": {"face": "(0 0 1)", "termination": "N, with N at 1.00 Å and Ba at 2.05 Å beneath it as cut"}, "method": {"name": "r²SCAN on a slab, with HSE06 for the band edges that are marked so", "program": "dft", "known_error": "Magnets with a gap are untested, and on ten faces of other crystals ionisation energies were on average 0.8 eV too low in r²SCAN and 0.4 eV off in HSE06, and up to 1.7 and 1.1 too low."}, "notes": ["The slab was started in the crystal's magnetic order, and no other was tried at the face.", "The moments are sizes, for each element's outermost atoms, however deep those lie. Each is within a sphere whose radius is about 0.4 of its atom's shortest bond, so a change in that bond at the face changes the value by that alone.", "The cut parts a slightly buckled plane of atoms, and a face that ends in the whole plane can have very different values.", "The cut breaks 8.0 N–N (1.16 Å) bonds per nm², for the two new faces together.", "The slab's atoms weren't shaken in DFT, so any distortion that orders the orbitals at the face may have been missed. In our tests with a U on six faces whose ions have a choice of orbitals, shaking lowered two surface energies, by 12 and 23%.", "The slab is bare and stoichiometric. A learned potential (PET-OMat) chose its cut and starting positions, from which r²SCAN relaxed it, with its middle held. A reconstruction may have been missed.", "The remaining notes are on the crystal's structure and ground state.", "r²SCAN can choose the wrong magnetic order, or give one to a crystal that really has none."], "caution": "Some of these results are doubtful; see the notes after them.", "values": {"surface_energy_J_per_m2": 0.35, "ionisation_energy_eV": 4.28, "electron_affinity_eV": 3.75, "ionisation_energy_hse06_eV": 4.51, "electron_affinity_hse06_eV": 2.5, "gap_at_face_eV": 0.53, "tensile_surface_stress_averaged_over_directions_N_per_m": -0.1, "outer_atoms_move_out_from_slab_middle_A": {"N": 0.01}, "moment_within_spheres_of_topmost_atoms_μB": {"Co": 1.05}, "their_moment_within_spheres_in_the_crystal_μB": {"Co": 1.03}}, "structure": {"cell": {"a": 11.486, "b": 4.349, "c": 7.682, "beta": 100.87}, "sites": [["Ba", "4i", 0.1762, 0, 0.2788], ["Co", "4i", 0.4651, 0, 0.3585], ["N", "4i", 0.3541, 0, 0.993], ["N", "4i", 0.3803, 0, 0.533], ["N", "4i", 0.4032, 0, 0.1402]], "relaxed_in": "r²SCAN", "starting_structure": "a calculated one from the Open Quantum Materials Database", "slab": {"atoms": 60, "thickness_A": 22.6, "surface_cell": {"a": 6.14, "b": 8.69, "gamma": 110.6}}}, "ground_state": {"method": "r²SCAN", "program": "dft", "energy_above_hull_meV_per_atom": 0, "magnetic_order": "antiferromagnetic"}, "notes_on_the_results": {"notes": ["Relaxing forms new N–N bonds of 1.15 Å in place of severed ones.", "It moves N atoms by up to 3.7 Å, so the values are of a face that has rearranged, and may no longer end as it was cut.", "Another cut of this face gives 0.35 J/m².", "The remaining notes are on the crystal's structure and ground state.", "Without a U, the gap in r²SCAN of a compound with moments on an open d shell can be several times too narrow."]}, "run_times": {"this_property": ["The learned potential PET-OMat, first guess at the structure, which DFT may not use (20 atoms): 10 s on 4 vCPUs (AMD EPYC).", "The learned potential PET-OMat, screening and relaxations of candidate slabs, 4 runs: from 7 s (at most 96 atoms) to 7.2 min (at most 96 atoms, 12 faces) on 16 vCPUs, summing to 13 min.", "r²SCAN relaxation in a fixed cell, 10 runs (spin-polarised, cell with vacuum): from 42 s (40 atoms, 12 k-points, 6 steps) to 9.8 min (100 atoms, 3 k-points, 12 steps) on 16 vCPUs, summing to 30 min.", "r²SCAN single point, 18 runs (spin-polarised): from 9 s (20 atoms, 100 k-points) to 12 min (160 atoms, 8 k-points, cell with vacuum) on 16 vCPUs, summing to 42 min.", "r²SCAN single point with band energies, 7 runs (spin-polarised): from 6 s (20 atoms, 24 k-points, bands at 1 k-point) to 17 min (160 atoms, 8 k-points, bands at 11 k-points, cell with vacuum) on 16 vCPUs (Intel Xeon), summing to 39 min.", "HSE06 single point with band energies (20 atoms, 24 k-points, bands at 5 k-points, spin-polarised): 27 s on 16 vCPUs (AMD EPYC).", "HSE06 single point, 5 runs (spin-polarised, cell with vacuum): from 90 s (40 atoms, 6 k-points) to 17 min (100 atoms, 3 k-points) on 16 vCPUs, summing to 37 min.", "Together these used 43 vCPU-hours.", "These runs were for 5 cuts of its faces together."]}}